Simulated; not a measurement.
{"guest": "F", "face": "Mo(100)", "about": "F in place of Mo, from the face inwards. That bears on whether it gathers at the face of a growing film of Mo, or is buried in it.", "method": "Plane-wave PAW DFT in VASP 6.6.1, with its usual datasets at 450 eV. rev-vdW-DF2 made the structures, from the proposals of the learned potential PET-MAD. RPBE, BEEF-vdW and r²SCAN+rVV10 are single points on those, with all lengths scaled to each one's own lattice. The face is an ideal one, in a small cell with no other defect, and energies are electronic unless they say otherwise. The slab is Mo56, 9.3 Å thick with its lowest 16 atoms held, in a cell of 0.79 nm² by 22.9 Å. Its k-mesh is 3×3 for structures and 4×4 shifted for energies, which are extrapolated from a Gaussian smearing of 0.2 eV, and have a dipole correction. The slab's runs have no spin, and each state was tested for a magnet from one start in rev-vdW-DF2. Against rev-vdW-DF2's, lengths are +0.9% in RPBE, +0.6% in BEEF-vdW, +0.0% in r²SCAN+rVV10. The guest is counted from HF less ½ H2, in the gas, and the atom that it replaces from solid Mo.", "search": "One Mo atom was replaced in each of 4 of its planes. At each site, PET-MAD relaxed 32 starts up to 1.5 Å off the site, and DFT the lowest one or two that stayed within 2.4 Å of it and left the other atoms on theirs. Any structure in which whole planes of the film had slid was set aside, even if lower, since these values are for the unfaulted film. The guest may be lower between the atoms, on top of the face, or where a neighbour has filled the site, none of which is sought here, and nor is any barrier.", "known_errors": ["Our check against measurements, mostly quoted ones, had only lone atoms in pure metals, with no halogen and only two on a lattice site. It added the interstitials' zero-point energies. For the deepest H's energy against the enthalpy of solution in the bulk, in 14 cases (H), rev-vdW-DF2 was off by a mean 0.11 eV (24% of their mean size), and by 21% in the changes between them, which met our mark. The first figure is 42% in RPBE, 52% in BEEF-vdW and 23% in r²SCAN+rVV10. For the face's state against the deepest, beside the enthalpy of segregation, in 15 cases (C, S, Si and H), rev-vdW-DF2 was off by a mean 0.29 eV (23% of their mean size), and by 56% in the changes between them, which missed our mark. The first figure is 25% in RPBE, 25% in BEEF-vdW and 30% in r²SCAN+rVV10. Those on a lattice site were off by 0.70 eV (50%) and 0.75 eV (79%), against measurements that we had marked beforehand as weak.", "In random samples, the differences between a case's states and tops moved by a mean 0.01 eV (1% of their mean size) and at most 0.10 eV, in 174 cases, with two more k-points each way in rev-vdW-DF2. Lone atoms' formation energies then moved by a mean 0.01 eV (1% of their mean size) and at most 0.14 eV, in 171 cases. The Bader charges' grid wasn't tested.", "Our DFT code, a second code with its own datasets, differed on the energies between states and tops by a mean 0.02 eV (1% of their mean size) and at most 0.14 eV, in 122 cases, and in r²SCAN+rVV10 by a mean 0.02 eV (1% of their mean size) and at most 0.15 eV, in 122 cases. It didn't repeat the formation energies.", "On lattice sites, a larger slab moved those differences in rev-vdW-DF2 by a mean 0.11 eV (13% of their mean size) and at most 0.53 eV, in 18 cases, and the formation energies by a mean 0.09 eV (5% of their mean size) and at most 0.59 eV, in 20 cases.", "Between the atoms, a larger slab moved those differences in rev-vdW-DF2 by a mean 0.08 eV (4% of their mean size) and at most 0.37 eV, in 9 cases, and the formation energies by a mean 0.05 eV (4% of their mean size) and at most 0.20 eV, in 9 cases.", "With three times the starts, on the same potential, 1 of 119 states and 1 of 15 tops were new or over 0.05 eV lower."], "sites": [{"site_under_the_outermost_atoms_Å": 0.0, "the_guest_lies": "beside or over the vacancy, rather than in it", "formation_energy_eV": {"rev-vdW-DF2": -0.49, "RPBE": -0.17, "BEEF-vdW": -0.45, "r²SCAN+rVV10": -0.57, "range": "0.40 eV, 95% of their mean size", "signs": "agree"}, "energy_over_that_at_4.6_Å_eV": {"rev-vdW-DF2": -4.51, "RPBE": -4.59, "BEEF-vdW": -4.65, "r²SCAN+rVV10": -4.71, "range": "0.20 eV, 4% of their mean size", "signs": "agree"}, "in_rev-vdW-DF2": {"move_off_the_site_Å": 1.5, "height_over_the_clean_face's_outermost_atoms_Å": 0.34, "nearest_neighbours_Å": {"Mo": [2.13, 2.35, 2.4]}, "bader_charge_e": -0.74, "largest_move_of_a_film_atom_Å": 0.35, "it_and_its_neighbours_Å": "F 0.00 0.00 0.34; Mo 1.52 1.45 -0.02; Mo -0.93 1.28 -1.40; Mo 1.34 -0.94 -1.41"}}, {"site_under_the_outermost_atoms_Å": 1.4, "the_guest_lies": "beside or over the vacancy, rather than in it", "formation_energy_eV": {"rev-vdW-DF2": 3.35, "RPBE": 3.83, "BEEF-vdW": 3.55, "r²SCAN+rVV10": 3.39, "range": "0.48 eV, 14% of their mean size", "signs": "agree"}, "energy_over_that_at_4.6_Å_eV": {"rev-vdW-DF2": -0.67, "RPBE": -0.59, "BEEF-vdW": -0.64, "r²SCAN+rVV10": -0.75, "range": "0.16 eV, 24% of their mean size", "signs": "agree"}, "in_rev-vdW-DF2": {"move_off_the_site_Å": 1.18, "height_over_the_clean_face's_outermost_atoms_Å": -2.62, "nearest_neighbours_Å": {"Mo": [2.11, 2.3, 2.31, 2.32, 2.32]}, "bader_charge_e": -0.79, "largest_move_of_a_film_atom_Å": 0.71, "it_and_its_neighbours_Å": "F 0.00 0.00 -2.62; Mo 0.00 0.00 -4.73; Mo 0.00 -2.28 -2.96; Mo 0.00 2.28 -2.96; Mo -2.29 0.00 -2.98; Mo 2.29 0.00 -2.98"}}, {"site_under_the_outermost_atoms_Å": 3.0, "the_guest_lies": "beside or over the vacancy, rather than in it", "formation_energy_eV": {"rev-vdW-DF2": 3.4, "RPBE": 3.77, "BEEF-vdW": 3.54, "r²SCAN+rVV10": 3.45, "range": "0.37 eV, 10% of their mean size", "signs": "agree"}, "energy_over_that_at_4.6_Å_eV": {"rev-vdW-DF2": -0.62, "RPBE": -0.65, "BEEF-vdW": -0.65, "r²SCAN+rVV10": -0.69, "range": "0.07 eV, 11% of their mean size", "signs": "agree"}, "in_rev-vdW-DF2": {"move_off_the_site_Å": 1.05, "height_over_the_clean_face's_outermost_atoms_Å": -3.07, "nearest_neighbours_Å": {"Mo": [2.2, 2.27, 2.3, 2.34, 2.39]}, "bader_charge_e": -0.78, "largest_move_of_a_film_atom_Å": 0.42, "it_and_its_neighbours_Å": "F 0.00 0.00 -3.07; Mo 1.53 -1.57 -3.03; Mo 1.47 0.78 -4.62; Mo -0.80 -1.50 -4.62; Mo 1.42 0.76 -1.38; Mo -0.81 -1.48 -1.38"}}, {"site_under_the_outermost_atoms_Å": 4.6, "the_guest_lies": "beside or over the vacancy, rather than in it", "formation_energy_eV": {"rev-vdW-DF2": 4.02, "RPBE": 4.42, "BEEF-vdW": 4.19, "r²SCAN+rVV10": 4.14, "range": "0.40 eV, 10% of their mean size", "signs": "agree"}, "in_rev-vdW-DF2": {"move_off_the_site_Å": 1.03, "height_over_the_clean_face's_outermost_atoms_Å": -4.55, "nearest_neighbours_Å": {"Mo": [2.2, 2.27, 2.3, 2.36, 2.39]}, "bader_charge_e": -0.77, "largest_move_of_a_film_atom_Å": 0.08, "it_and_its_neighbours_Å": "F 0.00 0.00 -4.55; Mo 1.54 -1.57 -4.61; Mo 1.48 0.75 -3.00; Mo -0.78 -1.51 -3.00; Mo 1.49 0.75 -6.22; Mo -0.78 -1.52 -6.22"}}], "doubts": ["Some of these results are doubtful; see the notes after them."], "notes_on_the_results": {"doubts": ["The state at 0.0 Å isn't the lowest that was found. A structure with the guest over 2.4 Å from the site lies 0.90 eV lower, in rev-vdW-DF2 on the structures' mesh, and such structures weren't sought for themselves.", "The state at 1.4 Å isn't the lowest that was found. A structure with one of the film's atoms moved by over 1.5 Å lies 4.70 eV lower, in rev-vdW-DF2 on the structures' mesh, and such structures weren't sought for themselves."]}, "run_times": ["rev-vdW-DF2 single points on a crystal at several volumes in VASP (1 atoms): 353 s on 16 vCPUs (AMD EPYC).", "RPBE single points on a crystal at several volumes in VASP (1 atoms): 25 s on 16 vCPUs (AMD EPYC).", "BEEF-vdW single points on a crystal at several volumes in VASP (1 atoms): 420 s on 16 vCPUs (AMD EPYC).", "r²SCAN+rVV10 single points on a crystal at several volumes in VASP (1 atoms): 94 s on 16 vCPUs (AMD EPYC).", "a search with the learned potential PET-MAD, 5 runs (56 atoms): 63 to 126 s each on 16 vCPUs (AMD EPYC, Intel Xeon).", "rev-vdW-DF2 relaxation of a slab in VASP, with the learned potential PET-MAD choosing the steps, 11 runs (56 atoms): 1,207 to 4,880 s each on 16 vCPUs (AMD EPYC, Intel Xeon).", "rev-vdW-DF2 single point on a slab in VASP, with Bader's charges by critic2, 7 runs (56 atoms): 658 to 1,481 s each on 16 vCPUs (AMD EPYC, Intel Xeon).", "RPBE, BEEF-vdW and r²SCAN+rVV10 single points on a slab in VASP, 5 runs (56 atoms): 3,536 to 7,378 s each on 16 vCPUs (AMD EPYC, Intel Xeon).", "rev-vdW-DF2 test for spin in VASP, 5 runs (56 atoms): 2,903 to 5,127 s each on 16 vCPUs (AMD EPYC, Intel Xeon).", "rev-vdW-DF2 relaxation of a molecule, and its single points in four functionals, in VASP, 2 runs (2 atoms): 132 to 278 s each on 16 vCPUs (AMD EPYC, Intel Xeon)."]}